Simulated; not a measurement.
{"formula": "Sr7Ru4O19", "space_group": "C2/m", "property": "Mössbauer parameters", "of": {"nucleus": "99Ru"}, "method": {"name": "r²SCAN", "program": "dft", "known_error": "In our tests its isomer shifts missed 11 measured ones by 0.06 mm/s on average, of a range of 1.9."}, "notes": ["The parameters are for atoms at rest. Velocities are for the γ ray of 89.4 keV. The coupling is eQVzz, for the excited level's tabulated quadrupole moment Q of +231 mb (Stone, IAEA, INDC(NDS)-0833, 2021). A site's number counts its element's sites in the structure's order.", "The hyperfine field rests on the calculated magnetic order, leaves out its orbital and dipolar parts, which can be as large, and isn't given as a value. In our tests on two oxides, with parallel spins, it was 0.9 and 2.9 times the measured one.", "The isomer shift is against Ru metal, from the density at the nucleus by a straight line that is fitted to the measured shifts of 11 sites. Four of those are complex ions, which we calculated in salts of our own choice. We haven't compared this nucleus's calculated couplings with measured ones.", "The gradients are those of the magnetic state, whose order, uneven filling of the orbitals or slight distortion can give a site a gradient or an asymmetry that the structure's symmetry forbids.", "The gradient at Ru depends on how its open d shell is filled, which spin–orbit coupling, left out here, can change. In our tests on four salts of Fe with nearly degenerate d orbitals, the splittings were mostly 1.6 to 3 times too large.", "Where the asymmetry is near 1, the signs and Vzz's axis say little.", "The remaining notes are on the crystal's structure and ground state.", "Without a U, r²SCAN can turn an insulating oxide or halide with moments into a metal.", "r²SCAN can give a metal moments that are too large, or that the real one lacks, and can choose the wrong order."], "caution": "The crystal's structure or ground state is in some doubt; see the notes after the results.", "structure": {"cell": {"a": 13.576, "b": 5.548, "c": 10.345, "beta": 98.58}, "sites": [["Sr", "2a", 0, 0, 0], ["Sr", "4i", 0.0793, 0, 0.6687], ["Sr", "4i", 0.2988, 0, 0.9086], ["Sr", "4i", 0.3616, 0, 0.5495], ["Ru", "4i", 0.1729, 0, 0.2847], ["Ru", "4i", 0.4634, 0, 0.1783], ["O", "2b", 0, 0.5, 0], ["O", "4i", 0.1042, 0, 0.433], ["O", "4i", 0.1989, 0, 0.119], ["O", "4i", 0.4513, 0, 0.355], ["O", "8j", 0.0704, 0.2551, 0.216], ["O", "8j", 0.1276, 0.2558, 0.8748], ["O", "8j", 0.2405, 0.2605, 0.6518]], "relaxed_in": "r²SCAN", "starting_structure": "a guess, made by putting other elements into another crystal's structure, and relaxing or resizing it with learned potentials"}, "values": {"sites": {"Ru1": {"isomer_shift_mm_per_s": 0.39, "quadrupole_coupling_mm_per_s": 0.24, "Vzz_1e21_V_per_m2": 3.05, "asymmetry": 0.06, "Vzz_axis": "at 72° to its shortest bond (to O)", "contact_hyperfine_field_T": null}, "Ru2": {"isomer_shift_mm_per_s": 0.22, "quadrupole_coupling_mm_per_s": 0.1, "Vzz_1e21_V_per_m2": 1.3, "asymmetry": 0.93, "Vzz_axis": "at 37° to its shortest bond (to O)", "contact_hyperfine_field_T": null}}, "mean_isomer_shift_mm_per_s": 0.31}, "ground_state": {"method": "r²SCAN", "program": "dft", "energy_above_hull_meV_per_atom": 0, "magnetic_order": "antiferromagnetic"}, "notes_on_the_results": {"notes": ["At Ru1 the calculation gives a contact hyperfine field of size 28.2 T.", "At Ru2 the calculation gives a contact hyperfine field of size 37.7 T.", "By Löwdin's projections, Ru1's d orbitals hold 5.91 electrons, and dxy + dx²−y² − (dxz + dyz)/2 − dz² is −0.02, with z along the axis of Vzz; Ru2's d orbitals hold 5.96 electrons, and dxy + dx²−y² − (dxz + dyz)/2 − dz² is +0.06, with z along the axis of Vzz. These counts move charge from anions to cations, so they compare only between sites with like neighbours, and to about 0.03 electron. A positive imbalance makes Vzz more positive, but uneven p orbitals, which aren't counted, often outweigh it.", "The remaining notes are on the crystal's structure and ground state.", "The ground state leaves out spin–orbit coupling, which is strong on Ru, and can change or remove the moments, and with them the order and any gap."]}, "run_times": {"this_property": ["r²SCAN single point with electric field gradients, 2 runs (60 atoms, spin-polarised): 2.3 min (72 k-points) and 4.8 min (140 k-points) on 16 vCPUs (AMD EPYC).", "r²SCAN single point (60 atoms, 120 k-points, spin-polarised): 5.3 min on 16 vCPUs (AMD EPYC).", "Together these used 3.3 vCPU-hours."]}}